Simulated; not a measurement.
{"formula": "Li2LaPuF8", "space_group": "I-4", "property": "magnetic ground state among collinear orders", "method": {"name": "r²SCAN", "program": "dft", "known_error": "On compounds of Ce, Yb and the actinides in our tests, it told rightly whether a magnet has a net moment or is an antiferromagnet in 29 of 41, and gave moments to 30 of 43 that have no magnetic order."}, "notes": ["The moments are spins alone, and a site's is that within a sphere whose radius is about 0.4 of its atom's shortest bond.", "The values with spin–orbit coupling rest on a further run, with no atom moved and the spins started along c. All the others leave it out. A small change in an actinide's spin doesn't show that the coupling matters little.", "A partly filled 5f shell has several states in r²SCAN, and a calculation can end in one that is up to 0.1 eV per atom above the lowest, with another gap and another ranking of the magnetic orders.", "The moments on plutonium are the spins alone, without the orbital moment, which opposes the spin and is usually as large or larger. The real moments on plutonium, and their order, may be quite different, or they may vanish. With five 5f electrons plutonium's real moment is about 1 μB at most, and with six it is zero, so a larger spin here doesn't mean a larger real moment.", "r²SCAN puts the filled 5f levels of plutonium too high and the empty ones too low, so the real gap may be much wider than r²SCAN's, as it was by 1.5 to 2 eV in our tests of three dioxides.", "With spin–orbit coupling a gap in r²SCAN is usually too narrow, so it needn't be nearer the real one than the gap without."], "caution": "Some of these results are doubtful; see the notes after them.", "values": {"magnetic_order": "ferromagnetic", "kind_of_order_is_decided_in_this_method": false, "net_moment_μB_per_formula_unit": 5.0, "magnetisation_T": 0.36, "site_moments_μB": {"Pu": 4.46}, "with_spin_orbit": {"sizes_of_spin_moments_μB": {"Pu": 4.3}, "net_spin_moment_μB_per_formula_unit": 4.85}, "without_it_on_the_same_k_points": {"sizes_of_spin_moments_μB": {"Pu": 4.46}, "net_spin_moment_μB_per_formula_unit": 5.0}, "list_of_orders": [{"order": "spins opposed in all of the Pu–Pu pairs at 5.27 Å, none at 5.31 Å and half at 6.87 Å", "energy_meV_per_magnetic_atom": -0.7}, {"order": "spins opposed in none of the Pu–Pu pairs at 5.27 Å, all at 5.31 Å and half at 6.87 Å", "energy_meV_per_magnetic_atom": -0.6}, {"order": "spins opposed in none of the Pu–Pu pairs at 5.27 Å, none at 5.31 Å and all at 6.87 Å", "energy_meV_per_magnetic_atom": -0.6}, {"order": "spins opposed in all of the Pu–Pu pairs at 5.27 Å, all at 5.31 Å and half at 6.87 Å", "energy_meV_per_magnetic_atom": -0.6}, {"order": "parallel spins", "energy_meV_per_magnetic_atom": 0}]}, "structure": {"cell": {"a": 5.293, "c": 11.52}, "sites": [["Li", "2a", 0, 0, 0], ["Li", "2c", 0, 0.5, 0.25], ["La", "2b", 0, 0, 0.5], ["Pu", "2d", 0, 0.5, 0.75], ["F", "8g", 0.1522, 0.2702, 0.9176], ["F", "8g", 0.1578, 0.7717, 0.3301]], "relaxed_in": "r²SCAN", "starting_structure": "a calculated one from the Alexandria database"}, "ground_state": {"method": "r²SCAN", "program": "dft", "energy_above_hull_meV_per_atom": 46}, "notes_on_the_results": {"notes": ["By their coarse meshes of k-points, the list's energies can be several meV off.", "The runs in the list of orders may have filled the orbitals otherwise than the ground state, in which case their energies don't measure only the coupling of its spins.", "The lowest orders that were compared lie within 1 meV per magnetic atom of each other, so in this method the crystal would order only below about 10 K, if at all, unless other pairs of spins couple more strongly.", "The magnetic order is undecided, since the lowest states are too close to rank with confidence. One of them has opposed spins and no net moment, and the values are for another.", "This is the lowest state found from 11 collinear starts. The list's distances and energies, per Pu, are from rougher runs with fewer k-points, on one structure close to the final one. With the two compared states relaxed and with the full k-points, the best other state lies within 0.1 meV per Pu of it.", "Parallel spins gain 244 meV per Pu on leaving the crystal's symmetry, under which the electrons share a degenerate level's orbitals equally. That comes from filling some of those orbitals rather than others, together with the distortion, and mostly from the filling if the atoms hardly move.", "Spin–orbit coupling, which the search of orders leaves out, splits an f shell's levels by itself, so the real crystal may gain nothing by distorting.", "A distortion to a lower symmetry strains the crystal by up to 0.4% and shifts atoms by up to 0.03 Å, which is averaged out in the structure that is given. Before that averaging, Pu has 8 F at 2.36 to 2.45 Å.", "A run with spin–orbit coupling can settle in several states, so it was started both afresh and from the saved density of a run without the coupling. The start from the density gives the values with the coupling, since it ended 179 meV per Pu atom below the fresh start, which had a gap of 0.16 eV. These starts can't rule out a still lower state. Each run that read the density was on the DFT code, and its time includes a repeat of the run that saved it."]}}